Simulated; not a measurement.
{"formula": "RbIrPbH6", "space_group": "P3m1", "property": "electric field gradients and quadrupole couplings", "method": {"name": "r²SCAN", "program": "dft", "known_error": "These runs use's own PAW data, which differ from the ground state's."}, "notes": ["The gradients are for atoms at rest. Vzz is the tensor's principal value of largest size. A coupling is the size of eQVzz/h, for the isotope's tabulated quadrupole moment Q (Stone, IAEA, INDC(NDS)-0833, 2021). A site's number counts its element's sites in the structure's order.", "Spin–orbit coupling is left out, which can move the gradients at and beside Ir and Pb. In our tests it moved some heavy elements' by next to nothing, and Bi's in Bi₂Se₃ by over half.", "We haven't compared a gradient at Pb with measurement, so the known error doesn't cover it.", "Our tests had no ²H.", "The remaining notes are on the crystal's structure and ground state.", "The gap in r²SCAN is typically 20 to 30% too narrow, by our tests.", "With spin–orbit coupling a gap in r²SCAN is usually too narrow, so it needn't be nearer the real one than the gap without."], "values": {"sites": {"Rb": {"Vzz_1e21_V_per_m2": 0.54, "asymmetry": 0.0, "isotope": "87Rb", "quadrupole_coupling_size_MHz": 1.73, "highest_NQR_line_MHz": 0.865}, "Ir": {"Vzz_1e21_V_per_m2": -7.95, "asymmetry": 0.0, "Vzz_axis": "along c", "isotope": "191Ir", "quadrupole_coupling_size_MHz": 157, "highest_NQR_line_MHz": 78.5}, "Pb": {"Vzz_1e21_V_per_m2": 6.33, "asymmetry": 0.0}, "H1": {"Vzz_1e21_V_per_m2": 1.27, "asymmetry": 0.19, "isotope": "2H", "quadrupole_coupling_size_MHz": 0.088, "highest_NQR_line_MHz": 0.07}, "H2": {"Vzz_1e21_V_per_m2": 1.12, "asymmetry": 0.02, "isotope": "2H", "quadrupole_coupling_size_MHz": 0.078, "highest_NQR_line_MHz": 0.059}}}, "structure": {"cell": {"a": 5.137, "c": 5.648}, "sites": [["Rb", "1a", 0, 0, 0], ["Ir", "1b", "1/3", "2/3", 0.3957], ["Pb", "1c", "2/3", "1/3", 0.5318], ["H", "3d", 0.1779, 0.8221, 0.5567], ["H", "3d", 0.4818, 0.5182, 0.211]], "relaxed_in": "r²SCAN", "starting_structure": "a calculated one from the Alexandria database"}, "ground_state": {"method": "r²SCAN", "program": "dft", "energy_above_hull_meV_per_atom": 28, "magnetic_order": "none"}, "notes_on_the_results": {"notes": ["By Löwdin's projections in the DFT code, Ir's d orbitals hold 8.01 electrons, and dxy + dx²−y² − (dxz + dyz)/2 − dz² is −0.08, with z along the axis of Vzz. These counts move charge from anions to cations, so they compare only between sites with like neighbours, and to about 0.03 electron. A positive imbalance makes Vzz more positive, but uneven p orbitals, which aren't counted, often outweigh it.", "The gradient at Ir is less sure than the known error says.", "The remaining notes are on the crystal's structure and ground state.", "The crystal lies 28 meV per atom above another structure of this formula, one from our own calculations in space group P4/nmm."]}, "run_times": {"this_property": ["r²SCAN single point with electric field gradients (9 atoms, 448 k-points): 10 s on 4 vCPUs (Intel Xeon).", "r²SCAN single point (9 atoms, 448 k-points): 19 s on 4 vCPUs (Intel Xeon).", "Together these used 1.9 vCPU-minutes."]}}